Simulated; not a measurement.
{"formula": "La3Pd2Au4", "space_group": "C2/m", "property": "electric field gradients and quadrupole couplings", "method": {"name": "r²SCAN", "program": "our DFT code", "known_error": "These runs use's own PAW data, which differ from the ground state's."}, "notes": ["The gradients are for atoms at rest. Vzz is the tensor's principal value of largest size. A coupling is the size of eQVzz/h, for the isotope's tabulated quadrupole moment Q (Stone, IAEA, INDC(NDS)-0833, 2021). A site's number counts its element's sites in the structure's order.", "Spin–orbit coupling is left out, which can move the gradients at and beside Au. In our tests it moved some heavy elements' by next to nothing, and Bi's in Bi₂Se₃ by over half."], "caution": "Some of these results are doubtful; see the notes after them.", "structure": {"cell": {"a": 11.596, "b": 4.376, "c": 9.379, "beta": 115.75}, "sites": [["La", "2a", 0, 0, 0], ["La", "4i", 0.3226, 0, 0.3496], ["Pd", "4i", 0.3888, 0, 0.7327], ["Au", "4i", 0.0337, 0, 0.374], ["Au", "4i", 0.2745, 0, 0.9288]], "relaxed_in": "r²SCAN", "starting_structure": "a calculated one from the Alexandria database"}, "values": {"sites": {"La1": {"Vzz_1e21_V_per_m2": -2.77, "asymmetry": 0.93, "isotope": "139La", "quadrupole_coupling_size_MHz": 13.8, "highest_NQR_line_MHz": 2.68}, "La2": {"Vzz_1e21_V_per_m2": -4.67, "asymmetry": 0.33, "isotope": "139La", "quadrupole_coupling_size_MHz": 23.3, "highest_NQR_line_MHz": 4.93}, "Pd": {"Vzz_1e21_V_per_m2": 11.6, "asymmetry": 1.0, "isotope": "105Pd", "quadrupole_coupling_size_MHz": 185, "highest_NQR_line_MHz": 48.9}, "Au1": {"Vzz_1e21_V_per_m2": 27.6, "asymmetry": 0.53, "Vzz_axis": "at 85° to its shortest bond (to Pd)", "isotope": "197Au", "quadrupole_coupling_size_MHz": 365, "highest_NQR_line_MHz": 191}, "Au2": {"Vzz_1e21_V_per_m2": 28.4, "asymmetry": 0.99, "isotope": "197Au", "quadrupole_coupling_size_MHz": 376, "highest_NQR_line_MHz": 217}}}, "ground_state": {"method": "r²SCAN", "program": "our DFT code", "energy_above_hull_meV_per_atom": 24, "magnetic_order": "none"}, "notes_on_the_results": {"notes": ["By Löwdin's projections in our DFT code, Au1's d orbitals hold 9.65 electrons, and dxy + dx²−y² − (dxz + dyz)/2 − dz² is −0.01, with z along the axis of Vzz; Au2's d orbitals hold 9.66 electrons, and dxy + dx²−y² − (dxz + dyz)/2 − dz² is −0.02, with z along the axis of Vzz. These counts move charge from anions to cations, so they compare only between sites with like neighbours, and to about 0.03 electron. A positive imbalance makes Vzz more positive, but uneven p orbitals, which aren't counted, often outweigh it.", "The gradient at Pd is what is left of large parts that cancel. In our repeats of gradients over 0.3 × 10²¹ V/m² that passed our other checks, our DFT code's and VASP's sizes differed by over a quarter at 3 of 36 sites of Pd.", "The gradient at Au1 and Au2 is less sure than the known error says. Those of linear gold(I) were 11 to 38% too small, and those of square-planar gold(III) up to 1.9 mm/s off, most of all where the measured one is near zero.", "At La1, La2 and Pd, a coarser mesh of k-points may change the gradient by up to a quarter, or by 0.04 × 10²¹ V/m² where it is small.", "Where the asymmetry is near 1, Vzz's sign and axis say little."]}, "run_times": {"this_property": ["Our DFT code, r²SCAN single point with electric field gradients (9 atoms, 1,920 k-points): 2.0 min on 16 vCPUs (Intel Xeon).", "Our DFT code, r²SCAN single point with electric field gradients on a coarser k-mesh as a check (9 atoms, 972 k-points): 86 s on 4 vCPUs (Intel Xeon).", "Our DFT code, r²SCAN single point (9 atoms, 480 k-points): 20 s on 16 vCPUs (AMD EPYC).", "Together these used 43 vCPU-minutes."]}}